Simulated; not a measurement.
{"film": "amorphous In–Ga–Sn–Zn oxide (In:Ga:Sn:Zn = 2:1:1:2)", "defect": "one added H", "series": "Added H atoms in amorphous In–Ga–Sn–Zn oxide (In:Ga:Sn:Zn = 2:1:1:2), from site to site", "method": "Plane-wave PAW DFT in our DFT code, at the one k-point (¼, ¼, ¼) and at the film's own fixed lattice. r²SCAN found the structures, with the middle of a smooth cutoff at 330 eV in the searches and then at 540 eV. HSE06, DD-PBE0 and HISS are single points at those structures, at 510 eV. DD-PBE0 has 1/ε∞ = 0.259 of exact exchange, by the film's calculated ε∞, and HISS is a double range-separated hybrid. An even number of electrons was relaxed without spin, and then tested for a lower magnetic state in r²SCAN, but in the hybrids only at saddles with a narrow gap. \"HSE06, relaxed\" is no single point, but has each structure converged again in HSE06. At each charge DFT relaxed starting structures about the site, and for a full shell that stayed there a learned potential proposed more. The lowest form at the site was taken, which needn't be the lowest in the cell. Where hops were searched, it then settled, step by step, into any lower minimum that it reaches with its electrons kept, either over less than 0.2 eV or, if that minimum is no hop away, by a way no higher than its lowest hop. Values are for the settled form unless they say otherwise. H was searched throughout one sphere, of radius 3.5 Å about an O, so its forms lie at different places. At +1 it's a hydroxyl. At −1 it was searched as H⁻ on metal, and separately as a hydroxyl beside two electrons that metals trap within 4.2 Å of the H, and a level takes the lower of those in each method unless it says otherwise. That second search mostly began by drawing two metals together as the O between them made way, or by making room for a lone pair on any Sn, Sb or Ge. It had no learned potential, hops or settling, so how fast its form arises is unknown, and charge 0 wasn't started from it. A hop moves an O or H by over 1.5 Å to another site, or changes what an H is bonded to. It keeps any trapped electrons at every minimum and saddle on its way, and in r²SCAN has a barrier back of at least 0.15 eV. Its barrier is r²SCAN's highest saddle over the start, with no zero-point energy or correction for images. Where it has several, those within 0.1 eV of that one were tested too, and some lower ones, as where its prefactor is large. Its rate adds the waiting time over any of them that lengthens the wait by a quarter or more in some method. An untested one may still be the slowest. A rate is along that one way, and counts no time in any minimum but the start. A hop's end may fall further. A single hop may be undone, so these aren't the activation energies of diffusion. Climbing-image nudged elastic bands (NEBs) ran towards the likeliest neighbouring minima. A saddle was sought at each hump, and any that converged was relaxed down both sides, until saddles, or NEBs with no hump, joined the two ends, or a few rounds had run. The lowest hops found are given, with each sort of end in turn. Rates are from harmonic transition-state theory with quantum modes and no thermal expansion, times Skodje and Truhlar's tunnelling factor for a parabolic barrier. A prefactor is one saddle's rate divided by exp(−barrier/kT), so it includes the zero-point energy, which the barrier leaves out. Every method's rate has r²SCAN's prefactor, in which any other mode within 15 cm⁻¹ of zero counts as 15. The modes are the whole cell's, at the lower cutoff. Structures and charges are r²SCAN's. A metal counts as bonded to O and to H within 2.65 and 2.45 Å for In, 2.35 and 2.2 Å for Ga, 2.6 and 2.35 Å for Sn and 2.5 and 2.25 Å for Zn. A bond to O is broken or made if it passes that by 0.15 Å on both sides. Coordinates are in Å from the O, the vacant site, the H or the middle of two H.", "film's_making": "The film is modelled by 6 cubic and periodic cells of 145 atoms, with no surface and no hydrogen of their own. They're fully oxidised (In at +3, Ga at +3, Sn at +4, Zn at +2), so no cation dopes them, and they have no carriers. A learned potential cooled each from a melt, at 30 K/ps from 1,900 to 700 K, at no pressure. Its cations began mixed at random, and cells so small can't show whether they would separate. 1 more of this film's cells was dropped for beginning to crystallise. r²SCAN relaxed the cells to zero pressure, though a cube keeps a shear stress, mostly of 1 to 2 GPa, and aged them: it put a vacancy (neutral, and +2) or a proton at each O, or a hydride beside each metal atom, relaxed, undid that and relaxed again, and kept forms that were over 0.04 eV lower with no O–O or metal–metal bond. A wider search can still find lower ones. A sputtered or ALD film isn't made so, and its structure may differ.", "known_errors": "A random sample of defects was repeated, across some tens of amorphous oxides of In or Sn with various other cations. At the same structures, 55 r²SCAN barriers differed in VASP by 0.04 eV (root mean square; 5% of their mean). Against the RPA at the same structures, 227 barriers differed by 14% of their mean in r²SCAN, 8% in HSE06, 7% in DD-PBE0 and 18% in HISS (root mean squares). On average r²SCAN's were 7% lower, and HISS's 7% higher. The following tests are of the same methods in amorphous In–Ga–Zn oxides, and not in this film. At 34 sites r²SCAN's search was repeated with twice the effort and another seed. Of their 50 lowest barriers, 37 stayed within 0.05 eV. The rest moved by a median of 24%, and three several-fold, mostly as the defect began in another form. At the full cutoff and with opposite finite differences, 12 hops' r²SCAN prefactors moved by 0.08 of a decade (root mean square; 20%), but the harmonic approximation itself wasn't tested. Converged again in cells eight times as large, in r²SCAN at the lower cutoff, 61 barriers moved by 0.10 eV (root mean square; 12% of their mean), and most where the defect rearranges the film widely. Nine more had saddles whose filled level lay over r²SCAN's conduction edge or within 0.3 eV of it, and at least four of those ionised. Even with their electrons kept at the defect, the nine fell by 25% on average (17% in HSE06 at those structures), and two by over 75%. ", "lab_check": "Nothing that this method gives for defects in this film has been checked against measurements. Against six measured amorphous oxides with Sn or Mg, HSE06's gaps were on average 31% too narrow, and HISS's and DD-PBE0's 12 and 15% off (root mean squares). What follows is of the same method in oxides of In, Ga and Zn alone. We found no measurement of single hops in a film, or of H⁻'s, so only H⁺'s long-range diffusion was tested. For H⁺ in crystalline In₂O₃, HSE06's diffusivity at 450 °C was 6 times the measured one, within our bar of 30 times, but its activation energy was 44% (0.21 eV) too high, which misses our bar of 25%. In amorphous InGaZnO₄, HSE06's diffusivity (a geometric mean of eight cells) was off from four measured ones by a factor of 12 (from the logarithms' root mean square), within the bar of 30, being about 12 times too low at 100 °C and 19 times too high at 400. Its activation energy was 54% (0.44 eV) over the slope through those four, which misses the bar of 25%, and the other methods' were 46 to 68% over. The search was widened after the first comparison, in which HSE06 had a factor of 14 and 61%. The four are from one study, by way of a later paper's figure, of films rich in H whose ratio we took to be 1:1:1, and don't lie on one line: deuterium's slope up to 200 °C is 0.89 eV, and H's from 300 °C is 1.29. In crystalline ZnO, where we set no bar as measured slopes disagree, HSE06's diffusivity at 300 °C was about 85 times two measured ones, which traps may lower. Models of films' anneals and transistors' drift that were built on like calculations have missed their tests against measurements.", "cell": {"atoms": "In20 Ga10 Sn10 Zn20 O85", "side_Å": 12.18, "film's_density_g/cm³": 6.36}, "site": "cell 4, site 74, an O that was chosen at random, apart from its cell's others", "charges": [{"charge": "+1", "start": {"hydrogen_is": "a hydroxyl", "hydrogen": [{"nearest_O_Å": 0.988, "next_O_Å": 1.8, "between_those_O_Å": 2.76, "nearest_O's_metals": "Zn at 2.00 Å (4 O), Zn at 2.10 Å (4 O), Zn at 2.18 Å (5 O)", "Bader_charge_e": 0.61}]}, "search": "18 relaxations at neighbouring places, 31 NEBs and 36 saddles, after pooling with another search in this cell", "hops": [{"hop": "the proton moves to another O", "saddles_on_the_way": 3, "H_moves_Å": [1.69], "film's_change": {"furthest_move": "O by 1.10 Å", "move_over_0.5_Å": "4 O, 1 Ga and 2 Zn", "bonds_broken": "1 Ga–O and 1 Zn–O", "bonds_made": "1 In–O, 1 Ga–O and 2 Zn–O"}, "saddle": {"its_unstable_mode_moves_most": "H", "hydrogen": [{"nearest_O_Å": 1.227, "next_O_Å": 1.29, "between_those_O_Å": 2.51, "nearest_O's_metals": "Zn at 1.99 Å (5 O), In at 2.22 Å (6 O), Sn at 2.26 Å (6 O)", "Bader_charge_e": 0.61}], "atoms_within_3.5_Å_of_the_moving_H_xyz": "H 0.00 0.00 0.00; O -0.44 -1.00 0.55; O 0.60 0.98 -0.58; Zn 0.51 -2.21 -0.71; Zn 1.24 1.64 1.23; O -1.39 -1.43 -1.87; O 1.78 -0.12 2.11; Sn -2.57 -1.12 -0.19; Zn 2.02 0.32 -1.92; O 2.45 -1.31 -0.85; O -2.69 0.44 1.09; Zn 0.02 2.60 -1.55; In -0.05 -1.38 2.70; O -0.50 2.63 1.84; Zn -2.18 2.29 0.87; Zn 3.22 -0.58 0.82", "imaginary_wavenumber_cm⁻¹": 1149}, "end": {"hydrogen_is": "a hydroxyl", "hydrogen": [{"nearest_O_Å": 0.99, "next_O_Å": 1.96, "between_those_O_Å": 2.92, "nearest_O's_metals": "Zn at 2.01 Å (5 O), In at 2.18 Å (6 O), Sn at 2.37 Å (6 O)", "Bader_charge_e": 0.61}]}, "end_over_the_start_eV": {"r²SCAN": 0.47, "HSE06": 0.52, "DD-PBE0": 0.52, "HISS": 0.62, "HSE06, relaxed": 0.51}, "barrier_eV": {"r²SCAN": 0.69, "HSE06": 0.8, "DD-PBE0": 0.82, "HISS": 1.04, "HSE06, relaxed": 0.8}, "barrier's_range_across_methods": {"eV": 0.34, "percent_of_their_mean": 41}, "zero-point_change_eV": -0.18, "rates": {"100 °C": {"prefactor_THz": 2100.0, "log10_of_the_rate_per_second": {"r²SCAN": 5.9, "HSE06": 4.6, "DD-PBE0": 4.3, "HISS": 1.3, "HSE06, relaxed": 4.6}, "range_in_decades": 4.6, "H's_rate_over_D's": 3.8}, "250 °C": {"prefactor_THz": 510.0, "log10_of_the_rate_per_second": {"r²SCAN": 8.0, "HSE06": 7.0, "DD-PBE0": 6.9, "HISS": 4.7, "HSE06, relaxed": 7.0}, "range_in_decades": 3.3, "H's_rate_over_D's": 2.7}, "400 °C": {"prefactor_THz": 250.0, "log10_of_the_rate_per_second": {"r²SCAN": 9.2, "HSE06": 8.4, "DD-PBE0": 8.3, "HISS": 6.6, "HSE06, relaxed": 8.4}, "range_in_decades": 2.6, "H's_rate_over_D's": 2.2}}}, {"hop": "the proton moves to another O", "saddles_on_the_way": 2, "at_the_highest": "H turns on its O", "H_moves_Å": [3.26], "film's_change": {"furthest_move": "O by 0.52 Å", "move_over_0.5_Å": "1 O", "bonds_broken": "1 Zn–O"}, "saddle": {"its_unstable_mode_moves_most": "H", "hydrogen": [{"nearest_O_Å": 0.96, "next_O_Å": 2.37, "between_those_O_Å": 3.19, "nearest_O's_metals": "Zn at 1.94 Å (4 O), Zn at 1.99 Å (4 O)", "Bader_charge_e": 0.52}], "atoms_within_3.5_Å_of_the_moving_H_xyz": "H 0.00 0.00 0.00; O -0.53 0.63 0.49; Zn 1.59 -0.81 -1.41; O 1.35 -1.93 0.19; Zn -0.98 2.12 -0.65; Zn -0.61 -2.42 0.13; Zn 0.10 0.82 2.36; O -2.29 -1.64 -0.54; O 2.75 0.71 -0.62; O 0.12 -1.45 -2.56; O 0.38 2.11 -2.14; Zn 2.10 -1.33 1.94; O 0.64 -0.93 3.21", "imaginary_wavenumber_cm⁻¹": 262}, "end": {"hydrogen_is": "a hydroxyl", "hydrogen": [{"nearest_O_Å": 0.994, "next_O_Å": 1.81, "between_those_O_Å": 2.75, "nearest_O's_metals": "Ga at 1.82 Å (4 O), Zn at 2.29 Å (4 O)", "Bader_charge_e": 0.62}]}, "end_over_the_start_eV": {"r²SCAN": 0.49, "HSE06": 0.5, "DD-PBE0": 0.49, "HISS": 0.47, "HSE06, relaxed": 0.49}, "barrier_eV": {"r²SCAN": 0.75, "HSE06": 0.73, "DD-PBE0": 0.73, "HISS": 0.67, "HSE06, relaxed": 0.73}, "barrier's_range_across_methods": {"eV": 0.08, "percent_of_their_mean": 11}, "zero-point_change_eV": -0.01, "other_saddles_that_slow_it": [{"over_r²SCAN's_highest_eV": {"r²SCAN": -0.12, "HSE06": -0.09, "DD-PBE0": -0.08, "HISS": 0.0}, "imaginary_wavenumber_cm⁻¹": 921, "zero-point_change_eV": -0.11, "prefactor_THz": {"100 °C": 120.0, "250 °C": 44.0, "400 °C": 26.0}}], "rates": {"100 °C": {"prefactor_THz": 7.4, "log10_of_the_rate_per_second": {"r²SCAN": 2.8, "HSE06": 3.0, "DD-PBE0": 3.0, "HISS": 3.8, "HSE06, relaxed": 3.0}, "range_in_decades": 1.0, "H's_rate_over_D's": 1.4}, "250 °C": {"prefactor_THz": 7.9, "log10_of_the_rate_per_second": {"r²SCAN": 5.7, "HSE06": 5.9, "DD-PBE0": 5.9, "HISS": 6.4, "HSE06, relaxed": 5.8}, "range_in_decades": 0.7, "H's_rate_over_D's": 1.3}, "400 °C": {"prefactor_THz": 8.4, "log10_of_the_rate_per_second": {"r²SCAN": 7.3, "HSE06": 7.4, "DD-PBE0": 7.4, "HISS": 7.8, "HSE06, relaxed": 7.4}, "range_in_decades": 0.5, "H's_rate_over_D's": 1.3}}, "notes": ["Its rates, and H's over D's (in r²SCAN), count the other saddle given too, while the barrier and the prefactor beside them are those of r²SCAN's highest alone. A height over it is from single points at both saddles, as the search left them, with spin tested only at a narrow gap. Relaxed HSE06 takes HSE06's."]}, {"hop": "the proton moves to another O", "saddles_on_the_way": 2, "H_moves_Å": [4.4], "film's_change": {"furthest_move": "Zn by 0.56 Å", "move_over_0.5_Å": "1 Zn", "bonds_broken": "1 Zn–O"}, "saddle": {"its_unstable_mode_moves_most": "H", "hydrogen": [{"nearest_O_Å": 1.206, "next_O_Å": 1.28, "between_those_O_Å": 2.42, "nearest_O's_metals": "Ga at 1.84 Å (4 O), In at 2.19 Å (5 O), Zn at 2.37 Å (4 O)", "Bader_charge_e": 0.61}], "atoms_within_3.5_Å_of_the_moving_H_xyz": "H 0.00 0.00 0.00; O 0.22 0.69 0.96; O -0.63 -0.93 -0.62; Zn -0.92 -1.36 1.28; Zn -1.73 0.29 -1.69; O 2.05 -1.02 -1.61; In -1.60 1.82 1.44; Ga 1.69 1.58 1.62; Zn 0.36 -2.10 -1.99; O -2.38 1.70 -0.49; O -2.38 -0.23 1.87; Ga 3.13 -0.75 -0.20; Zn 0.46 1.89 -2.59; O 0.74 2.96 -1.13; O -0.37 0.25 -3.23; O 3.15 0.49 1.23", "imaginary_wavenumber_cm⁻¹": 1118}, "end": {"hydrogen_is": "a hydroxyl", "hydrogen": [{"nearest_O_Å": 1.021, "next_O_Å": 1.6, "between_those_O_Å": 2.6, "nearest_O's_metals": "Ga at 1.85 Å (4 O), In at 2.19 Å (5 O)", "Bader_charge_e": 0.63}]}, "end_over_the_start_eV": {"r²SCAN": 0.41, "HSE06": 0.4, "DD-PBE0": 0.4, "HISS": 0.41, "HSE06, relaxed": 0.4}, "barrier_eV": {"r²SCAN": 0.96, "HSE06": 0.98, "DD-PBE0": 0.99, "HISS": 1.04, "HSE06, relaxed": 0.98}, "barrier's_range_across_methods": {"eV": 0.08, "percent_of_their_mean": 8}, "zero-point_change_eV": -0.13, "other_saddles_that_slow_it": [{"over_r²SCAN's_highest_eV": {"r²SCAN": -0.21, "HSE06": -0.25, "DD-PBE0": -0.26, "HISS": -0.37}, "imaginary_wavenumber_cm⁻¹": 262, "zero-point_change_eV": -0.01, "prefactor_THz": {"100 °C": 7.4, "250 °C": 7.9, "400 °C": 8.4}}], "rates": {"100 °C": {"prefactor_THz": 2000.0, "log10_of_the_rate_per_second": {"r²SCAN": 2.2, "HSE06": 2.0, "DD-PBE0": 2.0, "HISS": 1.3, "HSE06, relaxed": 2.0}, "range_in_decades": 0.9, "H's_rate_over_D's": 4.9}, "250 °C": {"prefactor_THz": 460.0, "log10_of_the_rate_per_second": {"r²SCAN": 5.2, "HSE06": 5.2, "DD-PBE0": 5.1, "HISS": 4.7, "HSE06, relaxed": 5.1}, "range_in_decades": 0.6, "H's_rate_over_D's": 2.6}, "400 °C": {"prefactor_THz": 230.0, "log10_of_the_rate_per_second": {"r²SCAN": 6.9, "HSE06": 6.9, "DD-PBE0": 6.9, "HISS": 6.6, "HSE06, relaxed": 6.9}, "range_in_decades": 0.4, "H's_rate_over_D's": 2.0}}, "notes": ["Its rates, and H's over D's (in r²SCAN), count the other saddle given too, while the barrier and the prefactor beside them are those of r²SCAN's highest alone. A height over it is from single points at both saddles, as the search left them, with spin tested only at a narrow gap. Relaxed HSE06 takes HSE06's."]}, {"hop": "the proton moves to another O", "saddles_on_the_way": 2, "H_moves_Å": [3.77], "film's_change": {"furthest_move": "Zn by 0.95 Å", "move_over_0.5_Å": "2 Zn", "bonds_broken": "2 Zn–O", "bonds_made": "1 In–O and 1 Zn–O"}, "saddle": {"its_unstable_mode_moves_most": "H", "hydrogen": [{"nearest_O_Å": 1.2, "next_O_Å": 1.24, "between_those_O_Å": 2.43, "nearest_O's_metals": "Ga at 1.86 Å (4 O), In at 2.22 Å (6 O), In at 2.59 Å (6 O)", "Bader_charge_e": 0.61}], "atoms_within_3.5_Å_of_the_moving_H_xyz": "H 0.00 0.00 0.00; O 0.20 -0.76 -0.90; O -0.18 0.62 1.06; Zn 1.72 0.61 1.17; Zn -0.31 -1.45 1.85; In -2.38 -0.55 -0.84; Ga 0.78 -2.53 -0.78; O -1.49 1.06 -2.09; Zn -0.81 2.49 1.00; O -2.21 -1.41 1.06; O 1.75 -1.17 2.02; O 0.66 2.86 -0.42; In 0.00 -0.20 -3.04; O 2.98 0.25 -0.96; O -0.18 -3.18 0.66; O -1.65 -1.52 -2.59", "imaginary_wavenumber_cm⁻¹": 852}, "end": {"hydrogen_is": "a hydroxyl", "hydrogen": [{"nearest_O_Å": 0.993, "next_O_Å": 1.68, "between_those_O_Å": 2.65, "nearest_O's_metals": "Ga at 1.89 Å (4 O), In at 2.23 Å (6 O)", "Bader_charge_e": 0.62}]}, "end_over_the_start_eV": {"r²SCAN": 0.36, "HSE06": 0.34, "DD-PBE0": 0.34, "HISS": 0.32, "HSE06, relaxed": 0.34}, "barrier_eV": {"r²SCAN": 1.06, "HSE06": 1.03, "DD-PBE0": 1.03, "HISS": 1.03, "HSE06, relaxed": 1.02}, "barrier's_range_across_methods": {"eV": 0.03, "percent_of_their_mean": 3}, "zero-point_change_eV": -0.09, "rates": {"100 °C": {"prefactor_THz": 240.0, "log10_of_the_rate_per_second": {"r²SCAN": 0.1, "HSE06": 0.5, "DD-PBE0": 0.5, "HISS": 0.5, "HSE06, relaxed": 0.6}, "range_in_decades": 0.4, "H's_rate_over_D's": 4.7}, "250 °C": {"prefactor_THz": 86.0, "log10_of_the_rate_per_second": {"r²SCAN": 3.8, "HSE06": 4.0, "DD-PBE0": 4.0, "HISS": 4.0, "HSE06, relaxed": 4.1}, "range_in_decades": 0.3, "H's_rate_over_D's": 3.0}, "400 °C": {"prefactor_THz": 50.0, "log10_of_the_rate_per_second": {"r²SCAN": 5.8, "HSE06": 6.0, "DD-PBE0": 6.0, "HISS": 6.0, "HSE06, relaxed": 6.0}, "range_in_decades": 0.2, "H's_rate_over_D's": 2.3}}}]}, {"charge": "−1", "start": {"hydrogen_is": "H on metal", "hydrogen": [{"nearest_O_Å": 2.539, "its_metals": "In at 1.75 Å (5 O)", "Bader_charge_e": -0.39}]}, "search": "22 relaxations at neighbouring places, 13 NEBs and 16 saddles", "ionising": "It can give electrons to the conduction band, as it becomes a hydroxyl. In r²SCAN the lowest such way found has its top 0.58 eV over the start. That is only an upper bound, and has no rate, since the band lies well over its true edge at this k-point. That way is lower than any hop that was found at this charge, so in r²SCAN it would probably ionise first.", "hops": [{"hop": "H moves among the metals", "saddles_on_the_way": 1, "H_moves_Å": [3.74], "film's_change": {"furthest_move": "O by 1.46 Å", "move_over_0.5_Å": "5 O and 2 Zn", "bonds_broken": "1 Sn–O and 3 Zn–O", "bonds_made": "1 Sn–O and 3 Zn–O"}, "saddle": {"its_unstable_mode_moves_most": "H", "hydrogen": [{"nearest_O_Å": 2.281, "its_metals": "In at 1.79 Å (5 O)", "Bader_charge_e": -0.42}], "atoms_within_3.5_Å_of_the_moving_H_xyz": "H 0.00 0.00 0.00; In 1.74 0.39 -0.16; O -1.78 -0.67 -1.26; O 1.34 1.31 1.75; Ga -0.33 1.80 1.98; O -1.64 2.04 0.70; O 0.01 -2.65 0.61; O 1.56 -0.71 -2.13; In -1.79 1.53 -1.43; O 1.25 2.28 -1.08; Sn -0.41 -1.11 -2.69; Sn -1.82 -2.44 -0.29; O 3.08 -1.29 0.12; O -0.93 0.81 -3.27", "imaginary_wavenumber_cm⁻¹": 127}, "end": {"hydrogen_is": "H on metal", "hydrogen": [{"nearest_O_Å": 2.393, "its_metals": "In at 1.80 Å (5 O), In at 2.28 Å (5 O)", "Bader_charge_e": -0.43}]}, "end_over_the_start_eV": {"r²SCAN": 1.12, "HSE06": 1.31, "DD-PBE0": 1.33, "HISS": 1.61, "HSE06, relaxed": 1.3}, "barrier_eV": {"r²SCAN": 1.37, "HSE06": 1.51, "DD-PBE0": 1.53, "HISS": 1.75, "HSE06, relaxed": 1.51}, "barrier's_range_across_methods": {"eV": 0.38, "percent_of_their_mean": 25}, "zero-point_change_eV": -0.06, "rates": {"100 °C": {"prefactor_THz": 32.0, "log10_of_the_rate_per_second": {"r²SCAN": -4.9, "HSE06": -6.9, "DD-PBE0": -7.1, "HISS": -10.1, "HSE06, relaxed": -6.9}, "range_in_decades": 5.2, "H's_rate_over_D's": 1.1}, "250 °C": {"prefactor_THz": 25.0, "log10_of_the_rate_per_second": {"r²SCAN": 0.2, "HSE06": -1.1, "DD-PBE0": -1.3, "HISS": -3.5, "HSE06, relaxed": -1.2}, "range_in_decades": 3.7, "H's_rate_over_D's": 1.1}, "400 °C": {"prefactor_THz": 22.0, "log10_of_the_rate_per_second": {"r²SCAN": 3.1, "HSE06": 2.1, "DD-PBE0": 1.9, "HISS": 0.2, "HSE06, relaxed": 2.0}, "range_in_decades": 2.9, "H's_rate_over_D's": 1.1}}}, {"hop": "H moves among the metals", "saddles_on_the_way": 1, "H_moves_Å": [4.29], "film's_change": {"furthest_move": "O by 1.49 Å", "move_over_0.5_Å": "3 O and 1 Zn", "bonds_broken": "1 Sn–O and 2 Zn–O", "bonds_made": "2 In–O and 1 Zn–O"}, "saddle": {"its_unstable_mode_moves_most": "H", "hydrogen": [{"nearest_O_Å": 2.175, "its_metals": "In at 1.84 Å (5 O), Zn at 1.87 Å (4 O)", "Bader_charge_e": -0.37}], "atoms_within_3.5_Å_of_the_moving_H_xyz": "H 0.00 0.00 0.00; In -1.42 0.77 -0.87; Zn 0.35 0.48 1.77; O 1.69 0.59 -1.24; O -1.51 0.96 1.32; O 0.38 -2.20 0.12; Ga 1.56 -1.26 -1.02; O -0.61 -0.29 -2.72; Zn 2.46 1.56 0.40; O 2.58 0.02 1.64; O 1.07 2.35 1.75; In -2.01 -2.46 0.01; O -0.54 2.29 -2.27; O -3.01 -0.76 -1.12; O -0.03 -0.49 3.41", "imaginary_wavenumber_cm⁻¹": 87}, "end": {"hydrogen_is": "H on metal", "hydrogen": [{"nearest_O_Å": 2.539, "its_metals": "Zn at 1.63 Å (3 O), In at 1.93 Å (6 O)", "Bader_charge_e": -0.43}]}, "end_over_the_start_eV": {"r²SCAN": 0.46, "HSE06": 0.69, "DD-PBE0": 0.71, "HISS": 1.0, "HSE06, relaxed": 0.69}, "barrier_eV": {"r²SCAN": 1.74, "HSE06": 1.88, "DD-PBE0": 1.91, "HISS": 2.23, "HSE06, relaxed": 1.88}, "barrier's_range_across_methods": {"eV": 0.49, "percent_of_their_mean": 25}, "zero-point_change_eV": -0.07, "rates": {"100 °C": {"prefactor_THz": 110.0, "log10_of_the_rate_per_second": {"HSE06": -11.4, "DD-PBE0": -11.8, "HISS": -16.0, "HSE06, relaxed": -11.3}, "range_in_decades": 4.7, "H's_rate_over_D's": 1.1}, "250 °C": {"prefactor_THz": 77.0, "log10_of_the_rate_per_second": {"HSE06": -4.3, "DD-PBE0": -4.6, "HISS": -7.6, "HSE06, relaxed": -4.2}, "range_in_decades": 3.4, "H's_rate_over_D's": 1.1}, "400 °C": {"prefactor_THz": 66.0, "log10_of_the_rate_per_second": {"HSE06": -0.3, "DD-PBE0": -0.5, "HISS": -2.9, "HSE06, relaxed": -0.2}, "range_in_decades": 2.6, "H's_rate_over_D's": 1.1}}, "notes": ["At the saddle, in r²SCAN, the highest filled level lies over the conduction edge or within 0.3 eV of it, so in a larger cell the band may take its electrons."]}]}], "note_on_the_runs": "A run of rough relaxations has up to four, with the time of all and the steps of the longest.", "run_times": ["rough r²SCAN relaxations of a search, in our DFT code, 11 runs (146 atoms): 142 to 1,748 s each on 4 vCPUs (AMD EPYC, Intel Xeon).", "rough r²SCAN bands, with their saddles and descents, in our DFT code, 44 runs (146 atoms): 257 to 6,746 s each on 4 vCPUs (AMD EPYC, Intel Xeon).", "r²SCAN saddle search and single point, in our DFT code, 7 runs (146 atoms): 190 to 809 s each on 8 vCPUs (AMD EPYC, Intel Xeon).", "a rough r²SCAN saddle and its descents, in our DFT code, 2 runs (146 atoms): 412 to 489 s each on 4 vCPUs (Intel Xeon).", "single points in HSE06, DD-PBE0, HISS, with the search for lower states, in our DFT code, 12 runs (146 atoms): 37 to 115 s each on one H100.", "HSE06 saddle search and single point, in our DFT code, 6 runs (146 atoms): 27 to 39 s each on one H100.", "r²SCAN relaxation and single point, in our DFT code, 6 runs (146 atoms): 117 to 698 s each on 8 vCPUs (AMD EPYC, Intel Xeon).", "HSE06 relaxation and single point, in our DFT code, 6 runs (146 atoms): 22 to 35 s each on one H100.", "the whole cell's rough r²SCAN force constants, by finite differences, in our DFT code, 9 runs (146 atoms): 139 to 180 s each on one H100.", "single points in r²SCAN, HSE06, DD-PBE0, HISS, with the search for lower states, in our DFT code, 3 runs (146 atoms): 44 to 66 s each on one H100."]}